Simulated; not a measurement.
{"formula": "La9Sn3C2", "space_group": "P-3m1", "property": "plasma frequency and Fermi velocity", "method": {"name": "r²SCAN", "program": "The DFT code and BoltzTraP2 26.3.1", "known_error": "In our tests on 28 metals, its plasma frequencies missed the measured ones by 13% in the median and were mostly too high, most of all in the magnets Fe and FeSn, at 1.7 and 2.6 times the measured."}, "notes": ["BoltzTraP2 interpolated the bands from 1117 irreducible k-points. The sums over the Fermi surface are at 300 K, without spin–orbit coupling. The plasma frequency is Drude's, unscreened. All electrons are taken to have one mean free path λ, which isn't calculated. Correlations that make electrons heavier are left out.", "These are the figures of the magnetic order that is given, and can change much with that order.", "The remaining notes are on the crystal's structure and ground state.", "r²SCAN can give a metal moments that are too large, or that the real one lacks, and can choose the wrong order."], "caution": "The crystal's structure or ground state is in some doubt; see the notes after the results.", "structure": {"cell": {"a": 7.296, "c": 8.92}, "sites": [["La", "3e", 0.5, 0, 0], ["La", "6i", 0.1696, 0.8304, 0.3316], ["Sn", "1a", 0, 0, 0], ["Sn", "2d", "1/3", "2/3", 0.6663], ["C", "2d", "1/3", "2/3", 0.1803]], "relaxed_in": "r²SCAN", "starting_structure": "a calculated one from the Alexandria database"}, "values": {"plasma_frequency_eV": 2.79, "rms_fermi_velocity_1e5_m_per_s": 3.43, "resistivity_times_mean_free_path_1e-16_ohm_m2": 23.0, "lowest_plasma_frequency_eV": 2.78, "highest_plasma_frequency_eV": 2.82, "resistivity_times_mean_free_path_along_best_axis_1e-16_ohm_m2": 22.3, "resistivity_times_mean_free_path_along_worst_axis_1e-16_ohm_m2": 23.3, "spin_polarisation_of_current_percent": -14}, "ground_state": {"method": "r²SCAN", "program": "dft", "energy_above_hull_meV_per_atom": 0, "magnetic_order": "ferromagnetic", "kind_of_order_is_decided_in_this_method": false}, "notes_on_the_results": {"notes": ["The plasma frequency is 2.78 eV in the ab plane and 2.82 along c, with a root mean square of 2.79.", "The resistivity times λ is 23.3 × 10⁻¹⁶ Ω m² in the ab plane and 22.3 along c, with a harmonic mean of 23.0.", "The mean plasma frequency is 1.83 eV for the majority spin and 2.11 eV for the minority spin, which add in squares. In these sums the two spins have 0.36 and 0.38 states per eV and atom, with root-mean-square velocities of 3.23 and 3.61 × 10⁵ m/s. With one relaxation time, the current's spin polarisation is 14%, in favour of the minority spin.", "The remaining notes are on the crystal's structure and ground state.", "The magnetic order is undecided, since a rougher run with opposed spins, which are slight within the atomic spheres, ended near or below parallel spins and wasn't followed up."]}, "run_times": {"this_property": ["r²SCAN single point with band energies, 10 runs (14 atoms, 288 k-points, spin-polarised): from 42 s (bands at 31 k-points) to 2.0 min (bands at 558 k-points) on 16 vCPUs (AMD EPYC), summing to 15 min.", "BoltzTraP2, band interpolation and Boltzmann transport, 5 runs (14 atoms): from 4 s (18 bands, 181 irreducible k-points) to 14 s (18 bands, 1,117 irreducible k-points) on 4 vCPUs (AMD EPYC), summing to 35 s.", "Together these used 4.0 vCPU-hours."]}}